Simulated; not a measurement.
{"formula": "Ti2SnC", "space_group": "P6_3/mmc", "property": "relaxed structure and ground state", "method": {"name": "r²SCAN0", "program": "dft", "in_general": "The crystal is relaxed with density functional theory in a plane-wave PAW code, using r²SCAN0, a hybrid of r²SCAN with a quarter of exact exchange, with spin. DFT starts from a learned potential's guess (PET-MAD or PET-OMat) where that lies near the starting structure, and from the starting structure too where the guess goes far. A few collinear magnetic orders are tried wherever a moment survives, and the relaxation keeps the starting symmetry unless such an order lowers it. All this is at 0 K, for perfectly ordered crystals, without zero-point energy, spin–orbit coupling, a Hubbard U or long-range dispersion forces. Here r²SCAN relaxes each crystal first and searches its magnetic orders. r²SCAN0 then relaxes it again on a coarser k-mesh, and its energy is corrected to the usual mesh by the change that r²SCAN shows between the two. In HSE06, where we tested it, that leaves an error of about 2 meV per atom in an insulator, and up to 20 in a metal. Where both functionals give a crystal no moments and a gap of over 0.15 eV, and r²SCAN shows that the coarser mesh displaces its structure, that is corrected in the same way."}, "notes": ["r²SCAN0 began from r²SCAN's result, and ran on a coarser k-mesh. Its energy is corrected to the usual mesh by the change that r²SCAN shows between the two, which in a metal leaves it uncertain by 5 to 20 meV per atom."], "structure": {"cell": {"a": 3.133, "c": 13.73}, "sites": [["Ti", "4f", "1/3", "2/3", 0.5803], ["Sn", "2c", "1/3", "2/3", 0.25], ["C", "2a", 0, 0, 0]], "relaxed_in": "r²SCAN0", "starting_structure": "a calculated one from the Materials Project", "before_relaxation": {"space_group": "P6_3/mmc", "cell": {"a": 3.17, "c": 13.695}, "sites": [["Ti", "4f", "1/3", "2/3", 0.5813], ["Sn", "2c", "1/3", "2/3", 0.25], ["C", "2a", 0, 0, 0]]}}, "values": {"volume_Å3_per_atom": 14.59, "density_g_per_cm3": 6.44, "formation_energy_eV_per_atom": -0.801, "band_gap_eV": 0.0, "magnetic_order": "none"}, "notes_on_the_results": {"notes": ["Relaxed Ti₂SnC: space group P6_3/mmc, 8 atoms in the primitive cell, 14.59 Å³ per atom, 6.44 g/cm³", "Neighbours: Ti has 3 C at 2.12 Å, 9 Ti (3 at 2.85 and 6 at 3.13 Å) and 3 Sn at 2.95 Å. Sn has 6 Ti at 2.95 Å and 6 Sn at 3.13 Å [anticuboctahedron]. C has 6 Ti at 2.12 Å [CTi₆ octahedron, angles 85 to 95°].", "Formation energy: −0.801 eV per atom, from ω-Ti (space group P6/mmm, ferrimagnetic in the lowest state that our search found in r²SCAN0, unlike the real metal; r²SCAN0 puts this form 99 meV per atom lower than hcp Ti), grey Sn (space group Fd-3m) and graphite (space group P6_3/mmc).", "Magnetism: no moments. No lower state with moments came from a search in r²SCAN, or from a start with high spins in r²SCAN0.", "r²SCAN had relaxed the crystal to 14.88 Å³ per atom.", "Band gap (r²SCAN0): none, so it is a metal."]}, "run_times": {"this_calculation": ["r²SCAN single point, 7 runs (8 atoms): from 4 s (363 k-points, light settings) to 12 s (1,024 k-points) on 4 vCPUs, summing to 50 s.", "r²SCAN relaxation, 2 runs (8 atoms): 25 s (1,024 k-points, 5 steps) and 38 s (432 k-points, 7 steps) on 4 vCPUs.", "r²SCAN0 single point, 3 runs (8 atoms, 128 k-points): from 61 s to 3.6 min (spin-polarised) on 16 vCPUs (AMD EPYC), summing to 6.1 min.", "r²SCAN0 relaxation (8 atoms, 128 k-points, 4 steps): 78 s on 16 vCPUs (AMD EPYC).", "Together these used 2.1 vCPU-hours."]}}